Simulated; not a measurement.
{"film": "amorphous In–Ga–Zn oxide (In:Ga:Zn = 1:2:1)", "defect": "two H in an oxygen vacancy", "method": "Plane-wave PAW DFT in VASP 6.6.1, with the potentials In_d, Ga_d_GW, Zn, O and H, at 450 eV, in a periodic amorphous cell of about 72 metal atoms, made self-consistent at the one k-point (¼, ¼, ¼). Each run begins with a rough one in PBEsol, which in a charged cell gives a BRMIX warning, as it starts from neutral atoms. Every run is a single point at a structure that r²SCAN relaxed in our DFT code, in a cell that a learned potential had quenched. A defect's structure is a minimum from a search about one site. It needn't be the lowest there, nor its charge the stable one. The cell has one defect for about 100 O, and a uniform background cancels any charge. Its O are matched to the perfect film's by the least movement, which also names any vacant site, and a distance from the defect is from the nearest of that site and its H. r²SCAN and LAK are meta-GGAs, and HSE06 is a screened hybrid. A quadrupole coupling, as NMR sees it, is C_Q = eQV_zz/h, where V_zz is the largest principal value in size of the electric field gradient at the nucleus, with the atoms at rest and no spin. η is that tensor's asymmetry, from 0 to 1, and near 1 the sign of C_Q means little. Q is 2.85783 for ²H, −25.58 for ¹⁷O, 772 for ¹¹⁵In, 107 for ⁷¹Ga and 122 for ⁶⁷Zn, in mb (Pyykkö, Mol. Phys. 116, 1328, 2018), the last good to 8%. The cores are frozen, so their polarisation is left out. The atoms described are any H, any hydroxyl's O, the nearest metal to any H on metal and, where electrons are trapped, the nearby metal or pair of metals whose spheres gain most s electrons in r²SCAN. Beside an H, those must also match the metals that hold the electrons in our DFT code. If that leaves no O or no metal, the most changed one is added, which is that within 4 Å whose 1s level the defect moves most, up or down. In, Ga and Zn count as bonded to O within 2.65, 2.35 and 2.5 Å, and to H within 2.45, 2.2 and 2.25, and H to O within 1.3. Sites with no such form, which can be most of them, give no value. Two sites that lead to one form count once, and a quantity is over those that have it in all its methods.", "film's_making": "The film is modelled by 8 cubic, periodic and stoichiometric cells of 171 atoms, with no surface and no hydrogen of their own. A learned potential cooled each from a melt, at 10 K/ps from 1,900 to 700 K, at no pressure. r²SCAN relaxed the cells to zero pressure, though a cube keeps a shear stress of about 1 GPa, and aged them: it put a vacancy (neutral, and +2) or a proton at each O, or a hydride beside each metal atom, relaxed, undid that and relaxed again, and kept any form that was over 0.04 eV lower with no O–O or metal–metal bond. A wider search can still find lower ones. A sputtered or ALD film isn't made so, and its structure may differ.", "known_errors": "Against PySCF's r²SCAN with all electrons in 11 small molecules, the gradients at In, Ga and Zn were on average 10 to 12% too small with the usual potentials, and 2 to 4% with semicore ones, which free the next s and p shells. With either they were about 4% too small at O, and 3% too large at H. In four cells of amorphous InGaZnO₄, semicore potentials raised In's by 10%, Ga's by 9% and Zn's by 4%. No value here is corrected for that. In five defects' cells with the usual potentials, a cutoff of 600 eV or four k-points moved an element's in r²SCAN by under 1% on average. No larger cell was tried, and no second code has repeated a film.", "lab_check": "Against seven measured couplings of Zn, Ga and O in crystalline oxides and hydroxides, r²SCAN's median miss was 20%, which misses our bar of 15%, LAK's 20% and HSE06's 18%. r²SCAN's were 20 to 26% too small at three Ga, 43% at the one Zn, and up to 17% too large at three O. With semicore potentials, which we tried afterwards, its median miss was 18%. We found none at In or H, or in a film.", "summary_of": "Quadrupole couplings", "density_g/cm³": 5.66, "cells": 8, "the size of ²H's C_Q at a hydroxyl's H at charge +2, in MHz": {"values": 8, "how_many_of_those_are_of_a_form_that": {"leaves a lasting rearrangement of the film": 2}, "mean": {"r²SCAN": 0.229, "LAK": 0.228, "HSE06": 0.23}, "standard_deviation": {"r²SCAN": 0.057, "LAK": 0.059, "HSE06": 0.058}, "least": {"r²SCAN": 0.137, "LAK": 0.132, "HSE06": 0.137}, "most": {"r²SCAN": 0.306, "LAK": 0.307, "HSE06": 0.307}}, "the size of ²H's C_Q at an H on metal at charge +2, in MHz": {"values": 8, "how_many_of_those_are_of_a_form_that": {"leaves a lasting rearrangement of the film": 2}, "mean": {"r²SCAN": 0.059, "LAK": 0.062, "HSE06": 0.061}, "standard_deviation": {"r²SCAN": 0.016, "LAK": 0.017, "HSE06": 0.016}, "least": {"r²SCAN": 0.034, "LAK": 0.035, "HSE06": 0.035}, "most": {"r²SCAN": 0.079, "LAK": 0.082, "HSE06": 0.079}}, "the size of ²H's C_Q at an H on metal at charge 0, in MHz": {"values": 16, "how_many_of_those_are_of_a_form_that": {"leaves a lasting rearrangement of the film": 6}, "mean": {"r²SCAN": 0.068, "LAK": 0.07, "HSE06": 0.069}, "standard_deviation": {"r²SCAN": 0.018, "LAK": 0.018, "HSE06": 0.018}, "least": {"r²SCAN": 0.04, "LAK": 0.042, "HSE06": 0.041}, "most": {"r²SCAN": 0.1, "LAK": 0.103, "HSE06": 0.102}, "mean_by_the_atom's_neighbours,_or_for_a_hydroxyl's_H_by_its_O's": {"GaZn (6 values)": {"r²SCAN": 0.077, "LAK": 0.08, "HSE06": 0.079}, "InGa (3 values)": {"r²SCAN": 0.061, "LAK": 0.063, "HSE06": 0.062}, "InZn (3 values)": {"r²SCAN": 0.069, "LAK": 0.071, "HSE06": 0.07}}}, "the size of ¹⁷O's C_Q at a hydroxyl's O at charge +2, in MHz": {"values": 8, "how_many_of_those_are_of_a_form_that": {"leaves a lasting rearrangement of the film": 2}, "mean": {"r²SCAN": 5.74, "LAK": 5.77, "HSE06": 5.83}, "standard_deviation": {"r²SCAN": 0.74, "LAK": 0.79, "HSE06": 0.74}, "least": {"r²SCAN": 4.24, "LAK": 4.5, "HSE06": 4.29}, "most": {"r²SCAN": 6.78, "LAK": 7.13, "HSE06": 6.76}}, "the size of ¹⁷O's C_Q at the most changed O within 4 Å at charge 0, in MHz": {"values": 8, "how_many_of_those_are_of_a_form_that": {"leaves a lasting rearrangement of the film": 3}, "mean": {"r²SCAN": 4.04, "LAK": 3.78, "HSE06": 4.2}, "standard_deviation": {"r²SCAN": 1.5, "LAK": 1.41, "HSE06": 1.55}, "least": {"r²SCAN": 1.95, "LAK": 1.79, "HSE06": 2.01}, "most": {"r²SCAN": 5.9, "LAK": 5.54, "HSE06": 6.09}}, "the size of ⁶⁷Zn's C_Q at the nearest metal to an H on metal at charge 0, in MHz": {"values": 4, "how_many_of_those_are_of_a_form_that": {"leaves a lasting rearrangement of the film": 2}, "mean": {"r²SCAN": 22.6, "LAK": 23.0, "HSE06": 23.1}, "standard_deviation": {"r²SCAN": 17.9, "LAK": 18.3, "HSE06": 18.2}, "least": {"r²SCAN": 10.7, "LAK": 10.9, "HSE06": 11.0}, "most": {"r²SCAN": 49.2, "LAK": 50.1, "HSE06": 50.0}}, "the size of ⁷¹Ga's C_Q at the nearest metal to an H on metal at charge +2, in MHz": {"values": 4, "how_many_of_those_are_of_a_form_that": {"leaves a lasting rearrangement of the film": 1}, "mean": {"r²SCAN": 18.0, "LAK": 18.1, "HSE06": 18.6}, "standard_deviation": {"r²SCAN": 8.9, "LAK": 8.9, "HSE06": 9.0}, "least": {"r²SCAN": 9.3, "LAK": 9.4, "HSE06": 9.7}, "most": {"r²SCAN": 27.8, "LAK": 27.9, "HSE06": 28.5}}, "the size of ⁷¹Ga's C_Q at the nearest metal to an H on metal at charge 0, in MHz": {"values": 9, "how_many_of_those_are_of_a_form_that": {"leaves a lasting rearrangement of the film": 3}, "mean": {"r²SCAN": 18.4, "LAK": 18.5, "HSE06": 19.0}, "standard_deviation": {"r²SCAN": 6.8, "LAK": 6.7, "HSE06": 6.8}, "least": {"r²SCAN": 8.7, "LAK": 8.9, "HSE06": 9.1}, "most": {"r²SCAN": 25.9, "LAK": 26.0, "HSE06": 26.5}, "mean_by_the_atom's_neighbours,_or_for_a_hydroxyl's_H_by_its_O's": {"3 O and 1 H (5 values)": {"r²SCAN": 19.7, "LAK": 19.7, "HSE06": 20.3}, "4 O and 1 H (4 values)": {"r²SCAN": 16.8, "LAK": 17.0, "HSE06": 17.4}}}}